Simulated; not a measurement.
{"formula": "Mg2SiS4", "space_group": "Pnma", "property": "Seebeck coefficient against doping and temperature", "of": {"carriers": "holes"}, "method": {"name": "Boltzmann equation at a constant relaxation time, on r²SCAN's bands with spin–orbit coupling", "program": "The DFT code and BoltzTraP2 26.3.1", "known_error": "In our only tests with gaps over 1 eV in r²SCAN, on three oxides and TiCoSb, whose gaps reach 2.2 eV, it fell short of all 14 measured coefficients, typically by a third. Our checks add no k-points between the lines that a note describes, so a value can occasionally be off by several times what they show, above all where many bands cross near an edge, as in a supercell."}, "notes": ["Each mass is that of one parabolic band with as many holes and the same conductivity or Seebeck coefficient.", "The values without an axis are for grains of all orientations side by side.", "While one sign of carrier conducts, the coefficient depends on how the relaxation time changes with energy, and not on its length. The second set of values has scattering in proportion to the density of states, which in doped crystals missed measurements by more, nearly always falling short, and sometimes had the wrong sign.", "Doping only moves the Fermi level in the static crystal's bands, which is crude at 10²¹ per cm³. Phonon drag and polarons are left out, and whether the crystal can be so doped or so heated isn't calculated.", "The remaining notes are on the crystal's structure and ground state.", "The gap in r²SCAN is typically 20 to 30% too narrow, by our tests."], "caution": "Some of these results are doubtful; see the notes after them.", "structure": {"cell": {"a": 12.722, "b": 7.434, "c": 5.926}, "sites": [["Mg", "4a", 0, 0, 0], ["Mg", "4c", 0.2312, 0.25, 0.4927], ["Si", "4c", 0.4105, 0.25, 0.9059], ["S", "4c", 0.065, 0.25, 0.739], ["S", "4c", 0.4078, 0.25, 0.2611], ["S", "8d", 0.1661, 0.5242, 0.2533]], "relaxed_in": "r²SCAN", "starting_structure": "a calculated one from the Materials Project"}, "values": {"net_doping_per_cm3": [1e+18, 1e+19, 1e+20, 1e+21], "seebeck_coefficient_microvolt_per_K": {"300 K": [504, 308, 132, 54], "600 K": [618, 420, 234, 111], "900 K": [708, 510, 318, 160]}, "seebeck_coefficient_with_scattering_by_density_of_states_microvolt_per_K": {"300 K": [452, 256, 84, -51], "600 K": [541, 344, 153, -8], "900 K": [611, 413, 218, 41]}, "seebeck_coefficient_by_axis_microvolt_per_K": {"a": {"300 K": [502, 307, 130, 36], "600 K": [609, 412, 224, null], "900 K": [696, 498, 306, 149]}, "b": {"300 K": [505, 310, 134, 70], "600 K": [627, 430, 245, 124], "900 K": [718, 520, 327, 166]}, "c": {"300 K": [505, 309, 132, 44], "600 K": [613, 415, 228, 101], "900 K": [706, 508, 316, 163]}}, "conductivity_over_relaxation_time_1e18_per_ohm_m_s": {"300 K": [0.025, 0.25, 2.3, 12], "600 K": [0.018, 0.18, 1.7, 10], "900 K": [0.012, 0.12, 1.1, 8.1]}, "conductivity_over_relaxation_time_by_axis_1e18_per_ohm_m_s": {"a": {"300 K": [0.029, 0.29, 2.7, 13], "600 K": [0.021, 0.21, 1.9, 10], "900 K": [0.012, 0.12, 1.2, 8.0]}, "b": {"300 K": [0.033, 0.33, 3.1, 18], "600 K": [0.025, 0.25, 2.3, 15], "900 K": [0.017, 0.17, 1.6, 12]}, "c": {"300 K": [0.013, 0.13, 1.3, 6.0], "600 K": [0.0097, 0.097, 0.89, 5.0], "900 K": [0.006, 0.06, 0.57, 4.0]}}, "fermi_level_below_the_valence_band_top_eV": {"300 K": [-0.09, -0.03, 0.06, 0.21], "600 K": [-0.24, -0.12, 0.01, 0.17], "900 K": [-0.45, -0.27, -0.09, 0.12]}, "conductivity_mass_in_electron_masses": {"300 K": [1.1, 1.1, 1.2, 2.3], "600 K": [1.5, 1.5, 1.7, 2.8], "900 K": [2.4, 2.4, 2.5, 3.5]}, "seebeck_mass_in_electron_masses": {"300 K": [1.1, 1.1, 1.1, 1.8], "600 K": [1.3, 1.3, 1.4, 2.0], "900 K": [1.8, 1.8, 1.8, 2.2]}, "highest_power_factor_over_relaxation_time_1e10_W_per_m_K2_s": {"300 K": 4.1, "600 K": 13, "900 K": 21}, "doping_at_that_power_factor_per_cm3": {"300 K": 8e+19, "600 K": 1e+21, "900 K": 1e+21}, "seebeck_coefficient_at_that_power_factor_microvolt_per_K": {"300 K": 145, "600 K": 111, "900 K": 160}, "gap_of_these_bands_eV": 3.46}, "ground_state": {"method": "r²SCAN", "program": "dft", "energy_above_hull_meV_per_atom": 0, "magnetic_order": "none"}, "notes_on_the_results": {"notes": ["The bands have a gap of 3.46 eV, against a gap of 3.46 eV without spin–orbit coupling.", "The sums count the calculated bands' states within 1.2 eV of the band edges, with BoltzTraP2's limit on the Fermi function's argument (fd._FD_XMAX) set to 60. For the second set, our script finds the mean squared velocity at each energy in bins of 0.005 meV, on up to eight randomly shifted k-meshes.", "BoltzTraP2 interpolated the bands from 231 k-points that symmetry leaves distinct, and misses further points near the edges by about 2 meV. The crystal's lattice planes lie up to 12.7 Å apart, so each k-point near a band edge was put on a line of 12 across the zone, at right angles to those planes. As a check, the sums were repeated with lines of half as many, and with a Fourier series that is smoother from one line to the next, each time with other random shifts. That changes the given tables of Seebeck coefficients and conductivities by 5% or less, with a coefficient's size taken as at least 86 μV/K and at most 500. Any that it changes by over 5%, or doesn't give, is null, as is an axis's coefficient wherever its conductivity is. So is any mass or power factor that rests on one, or itself changes by over 10%, or whose best doping isn't settled.", "The highest power factor is sought among the dopings of 10¹⁷ to 10²¹ per cm³ that give the coefficient the carriers' own sign, and leave the Fermi level within 0.5 eV of the gap. At 600 and 900 K it is still rising at one of those limits."]}, "run_times": {"this_property": ["r²SCAN+SOC single point with band energies, 3 runs (28 atoms, 16 k-points): from 34 s (bands at 24 k-points) to 64 s (bands at 66 k-points) on 16 vCPUs (AMD EPYC), summing to 2.2 min.", "r²SCAN+SOC single point with band energies (28 atoms, 16 k-points, bands at 143 k-points): 4.1 min on 16 vCPUs (Intel Xeon).", "BoltzTraP2, band interpolation and Boltzmann transport, 3 runs (28 atoms, 24 bands): from 17 s (231 irreducible k-points) to 23 s (168 irreducible k-points) on 4 vCPUs (Intel Xeon), summing to 57 s.", "Together these used 1.7 vCPU-hours."]}}